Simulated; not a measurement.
{"material": "amorphous Ge₃₅Sb₃₂S₃₃", "nominal_atomic_percent": {"Ge": 35.0, "S": 33.0, "Sb": 32.0}, "how_its_cells_were_made": "A learned potential (a NEP) cooled 6 melts of about 100 atoms (starting temperature 1200 K) at 0.7 K/ps, under 0.3 GPa, and another, PET-MAD, annealed them. VASP, in r²SCAN+rVV10 without spin, then relaxed each glass's atoms and volume at 0 K. The melts were cooled under a load, which was chosen to bring six trial glasses near their measured densities. So fast a quench leaves more disorder than a real glass has, and the composition may really crystallise or unmix.", "cell": "Number 2 of 6. One cell's values scatter about the glass's.", "atoms_in_the_cell": {"Ge": 35, "S": 33, "Sb": 32}, "structure": {"method": "A learned potential's quench, last relaxed in r²SCAN+rVV10 by our DFT code.", "cubic_cell_side_angstrom": 13.921, "positions_angstrom": {"Ge": [[11.52, 10.6, 9.68], [13.52, 13.66, 4.0], [11.74, 1.56, 6.75], [11.61, 6.24, 12.25], [12.54, 5.49, 5.05], [7.67, 8.67, 8.96], [7.5, 6.64, 0.84], [2.85, 9.53, 8.55], [2.59, 0.55, 3.53], [2.27, 5.47, 2.37], [7.68, 13.56, 5.96], [12.21, 3.4, 1.47], [13.86, 1.97, 5.59], [9.18, 12.38, 7.59], [11.37, 13.08, 6.74], [3.52, 13.87, 1.4], [2.92, 2.26, 12.07], [4.36, 6.9, 5.24], [6.53, 6.73, 7.74], [7.97, 0.96, 0.32], [8.83, 13.71, 9.67], [7.88, 7.16, 4.62], [9.64, 9.97, 8.12], [1.19, 13.79, 0.47], [4.38, 11.52, 7.91], [8.2, 6.01, 11.32], [0.8, 5.06, 13.25], [3.96, 13.62, 9.32], [10.09, 8.5, 2.09], [5.24, 9.64, 2.97], [12.92, 7.71, 8.14], [7.84, 10.16, 0.49], [4.58, 1.62, 13.83], [1.14, 2.58, 3.45], [13.16, 7.09, 1.59]], "S": [[13.34, 0.43, 1.81], [6.04, 8.63, 1.01], [9.7, 6.7, 3.36], [0.72, 3.81, 1.25], [0.22, 4.29, 6.53], [0.93, 1.25, 12.63], [9.84, 4.72, 11.98], [6.46, 6.2, 12.68], [0.62, 11.69, 13.77], [13.08, 4.38, 11.9], [2.81, 4.07, 4.09], [11.76, 11.93, 4.73], [11.79, 5.9, 8.88], [2.81, 4.64, 12.41], [3.5, 12.84, 11.41], [8.56, 6.32, 6.56], [12.22, 9.09, 2.01], [0.68, 7.3, 13.81], [0.31, 6.56, 3.49], [6.32, 0.68, 12.7], [11.56, 5.73, 0.86], [11.32, 11.39, 11.78], [13.12, 8.91, 10.19], [5.53, 8.66, 6.38], [8.94, 8.03, 10.74], [6.15, 5.96, 3.94], [7.44, 4.89, 9.49], [9.89, 0.21, 13.34], [9.0, 10.36, 2.6], [9.99, 1.84, 9.82], [9.27, 8.21, 0.01], [11.82, 3.68, 3.76], [3.51, 8.42, 3.63]], "Sb": [[7.06, 13.43, 2.31], [8.33, 3.53, 0.98], [6.39, 1.08, 9.42], [5.43, 3.65, 10.44], [3.97, 1.03, 5.73], [1.52, 7.63, 7.06], [3.78, 3.93, 8.08], [9.72, 3.14, 7.64], [2.27, 6.04, 9.41], [9.04, 12.28, 11.98], [12.5, 1.35, 9.32], [5.21, 12.38, 5.48], [5.12, 11.03, 12.01], [5.45, 3.73, 1.31], [2.17, 1.77, 9.27], [7.1, 2.11, 6.86], [3.17, 8.88, 12.23], [1.49, 10.39, 1.75], [6.51, 11.09, 9.44], [7.2, 9.75, 4.85], [9.37, 0.19, 3.86], [13.37, 10.36, 5.89], [11.14, 8.62, 6.35], [1.42, 0.15, 6.92], [1.72, 12.0, 4.17], [8.63, 3.0, 3.84], [13.59, 4.22, 9.08], [1.32, 10.48, 10.59], [5.97, 1.94, 3.47], [4.48, 7.85, 9.91], [4.11, 11.3, 1.14], [13.3, 12.07, 8.3]]}}, "density": {"method": "The volume that VASP's r²SCAN+rVV10 gave after the learned potential's quench.", "known_error": "It was about 4% under the measured density in 32 chalcogenide glasses and films.", "g_per_cm3": 4.61}, "thermal_conductivity": {"method": "Calculated by the harmonic theory of Allen and Feldman, in r²SCAN+rVV10 without spin, by our plane-wave PAW DFT code. That relaxed the cell's atoms again at its volume, to 0.003 eV/Å, and found its force constants by perturbation theory, at 300 eV and Γ. They were interpolated to 4×4×4 wavevectors. The long-ranged forces of the Born charges are left out in this cell, where the filled and empty levels at that k-point, which may be a defect's, lie within 0.5 eV, and the levels there are smeared by 0.05 eV. A mode's diffusivity sums its couplings to the others by the heat flux, and we gave that sum's delta function a Gaussian's standard deviation of 0.48 meV, which is four spacings of the lower half of the modes. The modes have Bose–Einstein statistics, and the structure is frozen at every temperature. Anharmonicity, the long free paths of sound waves, any electrons' heat and a film's interfaces are left out.", "known_error": "It usually reads low, and it failed its check on changes. For about 35 chalcogenide glasses and films at room temperature, it gave a median of about 0.75 of the measured value, and 0.6 to 1.15 for eight in ten. Most bulk selenides read about 0.7, as did Ge₂Sb₂Te₅, the best-measured film, while one laboratory's films and two Te-rich glasses mostly read high. It followed the changes among bulk Ge–Ga–Se glasses, but among like tellurides it did worse than assuming none. Other temperatures are unchecked, and many such glasses soften or crystallise below 600 K.", "at_300_k_w_per_m_k": 0.164, "along_x_y_and_z_at_300_k_w_per_m_k": [0.166, 0.155, 0.172], "by_temperature_w_per_m_k": {"100 K": 0.145, "150 K": 0.156, "200 K": 0.16, "250 K": 0.163, "300 K": 0.164, "400 K": 0.166, "500 K": 0.167, "600 K": 0.167}}, "run_times": ["r²SCAN+rVV10 relaxation, perturbation theory and Allen–Feldman sums in our DFT code (100 atoms): 655 s on 16 vCPUs (AMD EPYC)."]}